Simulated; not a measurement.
{"formula": "Y6Ru5Cu", "space_group": "Cmmm", "property": "optical response and colour of a metal", "method": {"name": "r²SCAN", "program": "dft", "known_error": "In our tests on 21 metals, its reflectance near 633 nm missed the measured one by 4 percentage points in the median, but by 19 to 28 in copper, TiN and AuAl₂, and in an earlier test by 38 in VN."}, "notes": ["The spectrum is that of independent particles, without local fields or spin–orbit coupling. The free electrons' damping isn't calculated, but taken as 0.1 eV. The transitions between bands are smeared by 0.1 eV, and their lifetimes, which would smooth peaks and dips, are left out.", "A reflectance is a flat surface's at normal incidence, and the colour is that of its mirror reflection in daylight. They and ε are means over polarisations. The film is free-standing and has that mean ε, and the sunlight is AM1.5G. The sphere is far smaller than the wavelength, and a value for a range is a mean over photon energy. The dip is the lowest clear local minimum from 390 to 750 nm, and its place is only rough.", "The lowest plasmon is taken as the first energy at which ε₁ rises through zero with an ε₂ under 2, or under 5 if that zero is sharp. The strongest peak of energy loss can lie far higher. Over 8 eV ε₁ often grazes zero, so the plasmon can be many eV wide, and another zero could have counted. Its energy hasn't been tested against measurement."], "values": {"unscreened_plasma_energy_of_free_electrons_eV": 4.54, "least_unscreened_plasma_energy_over_polarisations_eV": 4.33, "polarisation_of_plasmon_and_onset": "along a", "lowest_plasmon_eV": 11.44, "interband_onset_eV": null, "reflectance_percent": {"450 nm": 40, "550 nm": 47, "633 nm": 52, "650 nm": 53}, "permittivity_at_633_nm": {"ε1": -2.9, "ε2": 13}, "dip_in_reflectance": {"wavelength_nm": 420, "reflectance_percent": 38}, "interband_ε2": {"0.5 eV": 80, "0.75 eV": 36, "1 eV": 31, "1.25 eV": 21, "1.5 eV": 17, "2 eV": 13, "3 eV": 10, "5 eV": 9.4}, "plasmonic_quality_−ε1/ε2_at_633_nm": 0.22, "colour_CIELAB": {"L*": 74, "a*": 2, "b*": 8, "C*": 8}, "sunlight_absorbed_by_an_opaque_piece_percent": 41, "daylight_through_a_10_nm_film_percent": 35, "width_of_hyperbolic_range_eV": 0.0, "absorption_of_a_small_sphere_in_water_um2_per_um3": {"400 to 700 nm": 20, "700 to 1350 nm": 6.4}, "mean_interband_ε2_from_800_to_2500_nm": 32}, "structure": {"cell": {"a": 4.819, "b": 14.413, "c": 6.799}, "sites": [["Y", "4k", 0, 0, 0.2451], ["Y", "8n", 0, 0.3313, 0.2476], ["Ru", "2b", 0.5, 0, 0], ["Ru", "4i", 0, 0.1659, 0], ["Ru", "4j", 0, 0.1652, 0.5], ["Cu", "2c", 0.5, 0, 0.5]], "relaxed_in": "r²SCAN", "starting_structure": "a calculated one from the Alexandria database"}, "ground_state": {"method": "r²SCAN", "program": "dft", "energy_above_hull_meV_per_atom": 15, "magnetic_order": "none"}, "notes_on_the_results": {"notes": ["The free electrons' plasma energy is 4.54 eV (4.8 along a, 4.5 along b and 4.3 along c). The plasmon is given for light polarised along a, where the crystal conducts best. That polarisation's ε₁ first rises through zero at 2.38 eV, but with an ε₂ of 11 that is too damped to count as a plasmon. The lowest zero that is sharp, or has little loss, is the plasmon at 11.44 eV.", "Up to 8 eV, the mean ε₂ of the transitions between bands has a local peak of 15 at 3.8 eV. For light polarised along a, the ε₂ of the transitions between bands is already over 1 at 0.3 eV, the lowest energy that is looked at, so no onset is given. A clear window, in which it stays under 1 just above the plasmon, is looked for only where the plasmon lies under 5 eV.", "The absorption of a small sphere of it in water has no strong, clear peak between 0.5 and 5 eV, but rises to 57 μm² per μm³ by 5 eV. The sphere's plasmon needs ε₁ near −3.5 and a small ε₂.", "From 4.00 eV to 4.25 eV, ε₁ is negative for one polarisation and positive for another, and that is the widest of several such stretches. But to count as hyperbolic it has to be larger in size than ε₂ in both, and no such range is 0.05 eV wide. Within that stretch it comes nearest at 4.08 eV, where ε is 0.47 + 13i along a, 0.04 + 14i along b and −0.65 + 15i along c."]}, "run_times": {"this_property": ["r²SCAN single point with independent-particle optics (12 atoms, 270 k-points, 135-point k-mesh for the optics, 208 bands, k·p interpolation between the k-points): 2.6 min on 4 vCPUs (AMD EPYC)."]}}